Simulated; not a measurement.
{"formula": "Ca2Ni3Si5", "space_group": "Ibam", "property": "optical response and colour of a metal", "method": {"name": "r²SCAN", "program": "dft", "known_error": "In our tests on 21 metals, its reflectance near 633 nm missed the measured one by 4 percentage points in the median, but by 19 to 28 in copper, TiN and AuAl₂, and in an earlier test by 38 in VN."}, "notes": ["The spectrum is that of independent particles, without local fields or spin–orbit coupling. The free electrons' damping isn't calculated, but taken as 0.1 eV. The transitions between bands are smeared by 0.1 eV, and their lifetimes, which would smooth peaks and dips, are left out.", "A reflectance is a flat surface's at normal incidence, and the colour is that of its mirror reflection in daylight. They and ε are means over polarisations. The film is free-standing and has that mean ε, and the sunlight is AM1.5G. The sphere is far smaller than the wavelength, and a value for a range is a mean over photon energy. The dip is the lowest clear local minimum from 390 to 750 nm, and its place is only rough.", "The lowest plasmon is taken as the first energy at which ε₁ rises through zero with an ε₂ under 2, or under 5 if that zero is sharp. The strongest peak of energy loss can lie far higher. Over 8 eV ε₁ often grazes zero, so the plasmon can be many eV wide, and another zero could have counted. Its energy hasn't been tested against measurement."], "values": {"unscreened_plasma_energy_of_free_electrons_eV": 3.76, "least_unscreened_plasma_energy_over_polarisations_eV": 3.33, "polarisation_of_plasmon_and_onset": "along b", "lowest_plasmon_eV": 16.88, "interband_onset_eV": null, "reflectance_percent": {"450 nm": 41, "550 nm": 43, "633 nm": 51, "650 nm": 52}, "permittivity_at_633_nm": {"ε1": -2.8, "ε2": 12}, "dip_in_reflectance": {"wavelength_nm": 420, "reflectance_percent": 41}, "interband_ε2": {"0.5 eV": 94, "0.75 eV": 44, "1 eV": 29, "1.25 eV": 19, "1.5 eV": 16, "2 eV": 11, "3 eV": 12, "5 eV": 9.1}, "plasmonic_quality_−ε1/ε2_at_633_nm": 0.23, "colour_CIELAB": {"L*": 72, "a*": 3, "b*": 3, "C*": 5}, "sunlight_absorbed_by_an_opaque_piece_percent": 43, "daylight_through_a_10_nm_film_percent": 37, "width_of_hyperbolic_range_eV": 0.0, "absorption_of_a_small_sphere_in_water_um2_per_um3": {"400 to 700 nm": 19, "700 to 1350 nm": 7.0}, "mean_interband_ε2_from_800_to_2500_nm": 35}, "structure": {"cell": {"a": 9.718, "b": 11.171, "c": 5.579}, "sites": [["Ca", "8j", 0.2382, 0.3688, 0], ["Ni", "4a", 0, 0, 0.25], ["Ni", "8j", 0.1151, 0.6324, 0], ["Si", "4b", 0.5, 0, 0.25], ["Si", "8g", 0, 0.2367, 0.25], ["Si", "8j", 0.1486, 0.1068, 0]], "relaxed_in": "r²SCAN", "starting_structure": "a calculated one from the Open Quantum Materials Database"}, "ground_state": {"method": "r²SCAN", "program": "dft", "energy_above_hull_meV_per_atom": 0, "magnetic_order": "none"}, "notes_on_the_results": {"notes": ["The free electrons' plasma energy is 3.76 eV (3.3 along a, 4.0 along b and 3.9 along c). The plasmon is given for light polarised along b, where the crystal conducts best. That polarisation's ε₁ first rises through zero at 2.19 eV, but with an ε₂ of 11 that is too damped to count as a plasmon. The lowest zero that is sharp, or has little loss, is the plasmon at 16.88 eV.", "For light polarised along b, the ε₂ of the transitions between bands is already over 1 at 0.3 eV, the lowest energy that is looked at, so no onset is given. A clear window, in which it stays under 1 just above the plasmon, is looked for only where the plasmon lies under 5 eV.", "At 633 nm, depending on the polarisation, it reflects 47% along a, 53% along b and 51% along c, a contrast of 6 points.", "The absorption of a small sphere of it in water has no strong, clear peak between 0.5 and 5 eV, but rises to 53 μm² per μm³ by 5 eV. The sphere's plasmon needs ε₁ near −3.5 and a small ε₂.", "From 3.19 eV to 4.54 eV, ε₁ is negative for one polarisation and positive for another, and that is the widest of several such stretches. But to count as hyperbolic it has to be larger in size than ε₂ in both, and no such range is 0.05 eV wide. Within that stretch it comes nearest at 3.56 eV, where ε is 1.3 + 12i along a, 2.7 + 13i along b and −2.3 + 12i along c."]}, "run_times": {"this_property": ["r²SCAN single point with independent-particle optics (20 atoms, 256 k-points, 128-point k-mesh for the optics, 238 bands, k·p interpolation between the k-points): 83 s on 16 vCPUs (AMD EPYC)."]}}